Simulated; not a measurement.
{"formula": "MgTaIrZn", "space_group": "F-43m", "property": "orbital make-up of the electronic states", "method": {"name": "r²SCAN, with Löwdin's projections of the states", "program": "our DFT code", "known_error": "In our tests on 61 crystals, our DFT code and VASP agreed within 0.05 eV on a centre and 1 point on a share nine times in ten, but another choice of orbitals often changes a share by 10 to 60% of itself, and typically moves a centre by 0.1 eV, or by 0.3 for an early metal's d and 0.7 for a metal's p."}, "notes": ["Our DFT code projects the states on free atoms' orbitals, made orthogonal by Löwdin's method, and our own script averages over energy, so counts and shares are approximate.", "A shell's centre is the mean energy of the middle 80% of its filled states, over all its element's atoms, and its marks are the means around their 10% and 90% points. Its count includes its share of the bonds, so a formally empty shell has one too.", "In our tests against measurement (in arXiv:1505.05245 and arXiv:2007.11150), r²SCAN put the d states of Zn and Cd 1.6 to 3.2 eV too high.", "Energies are from the valence-band top, and states are counted down to −12 eV, or −17 for Ta 5d and Zn 3d. A shell may have gaps between its marks, so its centre is a mean and needn't be a level. Weight in a distant band can pull a mark far out, and the centre too.", "The shares of the highest filled and the lowest empty state are means over any states that are degenerate with them. Those within 0.3 eV can differ, since a flatter band nearby can outweigh that state.", "The rest of the states lies in shells that aren't named, such as most elements' outer s, or in no orbital, as between the atoms. Most metals' empty p shells aren't projected on, so their neighbours' counts and shares take in part of that weight.", "These states are calculated without spin–orbit coupling, which would split Ir 5d and Ta 5d.", "The remaining notes are on the crystal's structure and ground state.", "In an intermetallic compound, boride, carbide or silicide of a transition metal, the gap in r²SCAN can be too wide as well as too narrow."], "structure": {"cell": {"a": 6.286}, "sites": [["Mg", "4a", 0, 0, 0], ["Ta", "4b", 0.5, 0.5, 0.5], ["Ir", "4c", 0.25, 0.25, 0.25], ["Zn", "4d", 0.75, 0.75, 0.75]], "relaxed_in": "r²SCAN", "starting_structure": "a calculated one from the Open Quantum Materials Database"}, "values": {"filled_shells": {"Ta 5d": {"electrons_per_atom": 4.5, "centre_eV": -2.63, "lower_mark_eV": -5.6, "upper_mark_eV": -0.5}, "Ir 5d": {"electrons_per_atom": 8.1, "centre_eV": -3.34, "lower_mark_eV": -4.8, "upper_mark_eV": -1.7}, "Zn 3d": {"electrons_per_atom": 9.9, "centre_eV": -7.71, "lower_mark_eV": -7.8, "upper_mark_eV": -7.5}}, "shares_within_0.3_eV_of_the_valence_band_top_percent": {"Ta 5d": 61, "Ir 5d": 22, "Zn 3d": 1, "the rest": 15}, "shares_within_0.3_eV_of_the_conduction_band_bottom_percent": {"Ir 5d": 55, "Ta 5d": 17, "the rest": 28}, "shares_of_the_highest_filled_state_percent": {"Ta 5d": 59, "Ir 5d": 28, "Zn 3d": 1, "the rest": 13}, "shares_of_the_lowest_empty_state_percent": {"Ir 5d": 67, "Ta 5d": 12, "the rest": 21}}, "ground_state": {"method": "r²SCAN", "program": "our DFT code", "energy_above_hull_meV_per_atom": 98, "magnetic_order": "none"}, "run_times": {"this_property": ["Our DFT code, r²SCAN single point with density of states (4 atoms, 8×8×8 k-mesh, 15×15×15 k-mesh for the density of states): 16 s on 4 vCPUs (Intel Xeon)."]}}